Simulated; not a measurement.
{"formula": "Sc2CoAl8", "space_group": "P4/mmm", "property": "surface energy and work function", "of": {"face": "(0 0 1)", "terminations": ["ScAl, with 2 Al at 2.02 Å and Co at 3.31 Å beneath it as cut", "2 Al, with ScAl at 2.06 Å, 2 Al at 4.08 Å and Co at 5.37 Å beneath it as cut"]}, "method": {"name": "r²SCAN on a slab", "program": "dft", "known_error": "In our r²SCAN tests, work functions were 0.2 eV too low on average and up to 0.7 (37 faces of 16 crystals), and five elements' mean surface energies within 21% of measurement; compounds' are untested."}, "notes": ["The surface stress is rough: in our test on one face of a metal, it went from 0.8 to 1.9 N/m with the mesh and the thickness.", "The cut breaks 23.9 Al–Al (2.90 Å) and 23.9 Sc–Al (2.90 Å) bonds per nm², for the two new faces together.", "The slab's two sides differ, so its energy and stress are their means, and any pair of numbers is in the order of the terminations.", "The slab is bare and stoichiometric. A learned potential (PET-OMat) chose its cut and starting positions, from which r²SCAN relaxed it, with its middle held. A reconstruction may have been missed, and no other thickness was tried."], "structure": {"cell": {"a": 4.094, "c": 10.736}, "sites": [["Sc", "2g", 0, 0, 0.3089], ["Co", "1a", 0, 0, 0], ["Al", "2e", 0, 0.5, 0.5], ["Al", "2h", 0.5, 0.5, 0.3081], ["Al", "4i", 0, 0.5, 0.1205]], "relaxed_in": "r²SCAN", "starting_structure": "a calculated one from the Alexandria database", "slab": {"atoms": 11, "thickness_A": 10.7, "surface_cell": {"a": 4.09, "b": 4.09, "gamma": 90.0}}}, "values": {"mean_surface_energy_J_per_m2": 1.43, "work_function_eV": [3.97, 4.59], "mean_tensile_surface_stress_averaged_over_directions_N_per_m": 1.8, "outer_atoms_move_out_from_slab_middle_A": [{"Sc": 0.0, "Al": -0.08}, {"Al": 0.06}]}, "ground_state": {"method": "r²SCAN", "program": "dft", "energy_above_hull_meV_per_atom": 0, "magnetic_order": "none"}, "notes_on_the_results": {"notes": ["Another cut of this face gives 1.53 J/m², as the mean of its two sides."]}, "run_times": {"this_property": ["The learned potential PET-OMat, first guess at the structure, which DFT may not use (11 atoms): 9 s on 4 vCPUs (Intel Xeon).", "The learned potential PET-OMat, screening and relaxations of candidate slabs, 3 runs (at most 112 atoms): from 21 s (1 face) to 2.5 min (13 faces) on 16 vCPUs, summing to 3.2 min.", "r²SCAN relaxation in a fixed cell (55 atoms, 21 k-points, cell with vacuum, 5 steps): 62 s on 16 vCPUs (AMD EPYC).", "r²SCAN relaxation in a fixed cell, 2 runs (11 atoms, 81 k-points, cell with vacuum, 4 steps): 14 to 32 s each on 4 vCPUs (Intel Xeon).", "r²SCAN single point, 6 runs: from 12 s (11 atoms, 196 k-points, cell with vacuum) to 2.1 min (55 atoms, 40 k-points, cell with vacuum) on 4 vCPUs, summing to 5.2 min.", "r²SCAN relaxation in a fixed cell (33 atoms, 36 k-points, cell with vacuum, 4 steps): 28 s on 16 vCPUs (AMD EPYC).", "r²SCAN single point (33 atoms, 84 k-points, cell with vacuum): 36 s on 16 vCPUs (AMD EPYC).", "Together these used 1.8 vCPU-hours.", "These runs were for 4 cuts of its faces together."]}}